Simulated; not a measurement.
{"formula": "Nb4MoRh", "space_group": "P2/m", "property": "orbital make-up of the electronic states", "method": {"name": "r²SCAN, with Löwdin's projections of the states", "program": "our DFT code", "known_error": "In our tests on 61 crystals, our DFT code and VASP agreed within 0.05 eV on a centre and 1 point on a share nine times in ten, but another choice of orbitals often changes a share by 10 to 60% of itself, and typically moves a centre by 0.1 eV, or by 0.3 for an early metal's d and 0.7 for a metal's p."}, "notes": ["Our DFT code projects the states on free atoms' orbitals, made orthogonal by Löwdin's method, and our own script averages over energy, so counts and shares are approximate.", "A shell's centre is the mean energy of the middle 80% of its filled states, over all its element's atoms, and its marks are the means around their 10% and 90% points. Its count includes its share of the bonds, so a formally empty shell has one too.", "Energies are from the Fermi level, and states are counted down to −12 eV, or −17 for Nb 4d and Mo 4d. A shell may have gaps between its marks, so its centre is a mean and needn't be a level. Weight in a distant band can pull a mark far out, and the centre too.", "Densities of states are of both spins, and are converged to about 5%, except beside narrow peaks and in dips. Those at the Fermi level are averaged over about 0.1 eV, so beside a steep edge they take in its tail.", "The rest of the states lies in shells that aren't named, such as most elements' outer s, or in no orbital, as between the atoms. Most metals' empty p shells aren't projected on, so their neighbours' counts and shares take in part of that weight."], "structure": {"cell": {"a": 7.217, "b": 3.244, "c": 9.072, "beta": 108.16}, "sites": [["Nb", "1a", 0, 0, 0], ["Nb", "1c", 0, 0, 0.5], ["Nb", "2n", 0.0044, 0.5, 0.2496], ["Nb", "2n", 0.3371, 0.5, 0.5814], ["Nb", "2n", 0.3372, 0.5, 0.0877], ["Mo", "2m", 0.3391, 0, 0.3311], ["Rh", "2m", 0.3338, 0, 0.8359]], "relaxed_in": "r²SCAN", "starting_structure": "a calculated one from the Alexandria database"}, "values": {"filled_shells": {"Nb 4d": {"electrons_per_atom": 4.2, "centre_eV": -2.23, "lower_mark_eV": -4.2, "upper_mark_eV": -0.6}, "Mo 4d": {"electrons_per_atom": 5.3, "centre_eV": -2.22, "lower_mark_eV": -4.0, "upper_mark_eV": -0.7}, "Rh 4d": {"electrons_per_atom": 8.2, "centre_eV": -3.27, "lower_mark_eV": -4.5, "upper_mark_eV": -1.3}}, "states_at_the_fermi_level_per_eV_per_atom": 0.78, "mean_states_per_eV_per_atom_in_ranges_from_the_fermi_level": {"−1.5 to 0 eV": 1.02, "−0.3 to 0 eV": 0.76, "0 to 0.3 eV": 0.67, "0 to 1.5 eV": 0.81}, "shares_at_the_fermi_level_percent": {"Nb 4d": 59, "Mo 4d": 15, "Rh 4d": 14, "the rest": 12}, "states_at_the_fermi_level_per_eV_per_atom_of_its_element": {"Nb 4d": 0.7, "Mo 4d": 0.72, "Rh 4d": 0.64}}, "ground_state": {"method": "r²SCAN", "program": "our DFT code", "energy_above_hull_meV_per_atom": 38, "magnetic_order": "none"}, "notes_on_the_results": {"notes": ["Within 1.5 eV of the Fermi level the density of states, per eV and atom and averaged over about 0.1 eV, is highest (1.33) at the lower end of that range. Within 1.5 eV of the Fermi level it is lowest (0.64) at +0.20 eV."]}, "run_times": {"this_property": ["Our DFT code, r²SCAN single point with density of states (12 atoms, 220 k-points, 1,600-point k-mesh for the density of states): 61 s on 16 vCPUs (AMD EPYC)."]}}